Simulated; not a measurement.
{"material": "amorphous Ta₁O₁.₅₂N₀.₆₅ on Si₃Ge", "family": "amorphous insulators on silicon, germanium and other cubic channels", "design": {"channel": "Si3Ge", "host": "Ta", "guest": null, "share": 0.4, "nitrogen": 0.3}, "what": "one periodic stack of amorphous Ta₁O₁.₅₂N₀.₆₅ and Si₃Ge(001), with two interfaces", "formula": "Ta36Ge24N28O64Si64", "method": "A stack is periodic, with two abrupt interfaces on Si₃Ge(001), and has no native oxide, interlayer, hydrogen or fixed charge. The insulator has just enough extra anions to take the electrons of the faces' cut bonds. The channel is an unstrained, ordered cell of eight atoms, and not a random alloy. The insulator was melted and quenched between the faces by the learned potential PET-MAD, with every mass set to 25 u, under restraints that keep the channel whole, its back bonds free of anions, the anions apart and the film unpolarised. Then r²SCAN relaxed it for up to about eight steps at one k-point, with the channel's inner planes held, and lined up the two sides by the potentials at their atoms. The insulator's edges are medians over 6 cells of the glass alone, which PET-MAD quenched and r²SCAN relaxed. They are from PBE0 with 1/ε∞ of exact exchange, in one snapshot of PET-MAD's zero-point and 300 K vibrations. The channel's edges are HSE06's at r²SCAN's lattice, with the valence edge raised as spin–orbit coupling raises r²SCAN's. The code is our DFT code, but for the channel's lattice and spin–orbit shift and the glass's ε∞, which are VASP's.", "check_against_measurements": {"summary": "This method failed its check, against internal photoemission from one group on 12 channels and photoemission from seven groups on silicon. Between channels, a change in the insulator's conduction edge over the channel's valence edge was 0.68 eV off (root mean square), where 0.5 was allowed and predicting no change gives 0.70. A change of insulator was 0.69 eV off for electrons, against 0.64, and 0.87 for holes, against 0.92. Without silica, both were about twice as far off as predicting no change. Against internal photoemission, the conduction edges of insulators other than silica lay 0.5 eV too low on silicon, on average, and 0.5 eV too high on germanium. Barriers for holes were 0.7 eV too high on average, and Al₂O₃'s and HfO₂'s on silicon 0.9 to 2.3 eV too high. Nine of the alloy channels weren't compared, SiGe among them. The channel's gap, which the barrier for electrons subtracts, is unchecked, as are the density, the permittivity and the bonds.", "properties": {}}, "caveats": ["The potential feels no long-range field, and it sets where the ions near the interface end up, and so the interface's dipole. Melting eight pairs again in r²SCAN moved their mean barriers by up to 0.7 eV, and the standard errors leave that out.", "A stack has a gap if r²SCAN gives it over 0.3 eV at its one k-point. The others are averaged in, and the mean is unsound if they are the majority.", "By our own rule, a cell is partly crystallised if its cations' strongest Bragg peak is over half a perfect crystal's. Glassy ones have 0.15 to 0.4 of it, and some lie between.", "The hybrid's gaps of these glasses can miss those of real films by about 2 eV either way. Silica's is 9.9 eV against a measured 8.9 (Afanas'ev and Stesmans, 2000)."], "against_photoemission": "This very pair wasn't compared. In the check's Ta₂O₅ on Si, the barrier for holes is 0.53 eV above one group's measured value. Nitrogen moves the valence edge, and this design may miss by another amount.", "this_stack": {"electron_barrier_ev": -0.171, "hole_barrier_ev": 3.066, "r2scan_gap_at_one_k_point_ev": 0.139}, "mean_of_all_stacks": {"electron_barrier_ev": 0.237, "hole_barrier_ev": 2.66, "percent_with_a_gap": 80.0}, "partly_crystallised": false, "strongest_bragg_peak_of_the_cations": 0.163, "mean_atom_of_the_channel_faces": {"bonds_to_insulator_anions": 2.062, "bonds_to_insulator_cations": 0.125, "bonds_along_the_face": 0.0, "share_with_under_four_bonds": 0.0}, "largest_force_left_ev_angstrom": 0.174, "quench_ps": 13.8, "structure_from_learned_potential": {"lattice_angstrom": [[10.99, 0.0, 0.0], [0.0, 10.99, 0.0], [0.0, 0.0, 31.072]], "sites_fractional": [["Si", 0.0281, 0.0267, 0.444], ["Si", 0.232, 0.2315, 0.4409], ["Si", 0.0054, 0.5356, 0.4443], ["Si", 0.2348, 0.7128, 0.4409], ["Si", 0.5101, 0.0256, 0.4396], ["Si", 0.7091, 0.2198, 0.4498], ["Si", 0.5412, 0.5069, 0.4463], ["Si", 0.7395, 0.7254, 0.4432], ["Ge", 0.1108, 0.3754, 0.4029], ["Si", 0.3722, 0.1302, 0.3953], ["Ge", 0.1279, 0.8715, 0.4013], ["Si", 0.3853, 0.61, 0.4013], ["Ge", 0.6277, 0.3635, 0.3982], ["Si", 0.8702, 0.1272, 0.404], ["Ge", 0.6229, 0.8717, 0.4016], ["Si", 0.8752, 0.6314, 0.3951], ["Si", 0.9921, 0.249, 0.3561], ["Ge", 0.2505, 0.9974, 0.3535], ["Si", 0.0017, 0.7541, 0.3534], ["Ge", 0.2484, 0.4943, 0.3559], ["Si", 0.4982, 0.2509, 0.3526], ["Ge", 0.7519, 0.999, 0.3561], ["Si", 0.4979, 0.7466, 0.3557], ["Ge", 0.7516, 0.4973, 0.3535], ["Si", 0.1236, 0.1264, 0.3095], ["Si", 0.3764, 0.3736, 0.3095], ["Si", 0.1236, 0.6264, 0.3095], ["Si", 0.3764, 0.8736, 0.3095], ["Si", 0.6236, 0.1264, 0.3095], ["Si", 0.8764, 0.3736, 0.3095], ["Si", 0.6236, 0.6264, 0.3095], ["Si", 0.8764, 0.8736, 0.3095], ["Si", 0.9986, 0.0014, 0.2662], ["Si", 0.2514, 0.2486, 0.2662], ["Si", 0.9986, 0.5014, 0.2662], ["Si", 0.2514, 0.7486, 0.2662], ["Si", 0.4986, 0.0014, 0.2662], ["Si", 0.7514, 0.2486, 0.2662], ["Si", 0.4986, 0.5014, 0.2662], ["Si", 0.7514, 0.7486, 0.2662], ["Ge", 0.1236, 0.3736, 0.222], ["Si", 0.3764, 0.1264, 0.222], ["Ge", 0.1236, 0.8736, 0.222], ["Si", 0.3764, 0.6264, 0.222], ["Ge", 0.6236, 0.3736, 0.222], ["Si", 0.8764, 0.1264, 0.222], ["Ge", 0.6236, 0.8736, 0.222], ["Si", 0.8764, 0.6264, 0.222], ["Si", 0.9986, 0.2486, 0.1768], ["Ge", 0.2514, 0.0014, 0.1768], ["Si", 0.9986, 0.7486, 0.1768], ["Ge", 0.2514, 0.5014, 0.1768], ["Si", 0.4986, 0.2486, 0.1768], ["Ge", 0.7514, 0.0014, 0.1768], ["Si", 0.4986, 0.7486, 0.1768], ["Ge", 0.7514, 0.5014, 0.1768], ["Si", 0.1236, 0.1264, 0.1326], ["Si", 0.3764, 0.3736, 0.1326], ["Si", 0.1236, 0.6264, 0.1326], ["Si", 0.3764, 0.8736, 0.1326], ["Si", 0.6236, 0.1264, 0.1326], ["Si", 0.8764, 0.3736, 0.1326], ["Si", 0.6236, 0.6264, 0.1326], ["Si", 0.8764, 0.8736, 0.1326], ["Si", 0.0021, 0.9958, 0.0866], ["Si", 0.2491, 0.2544, 0.0885], ["Si", 0.994, 0.5067, 0.09], ["Si", 0.2464, 0.7539, 0.088], ["Si", 0.4967, 0.0021, 0.0905], ["Si", 0.7486, 0.2532, 0.0901], ["Si", 0.4968, 0.4974, 0.089], ["Si", 0.7513, 0.7507, 0.0924], ["Ge", 0.1111, 0.3739, 0.045], ["Si", 0.3884, 0.1386, 0.0469], ["Ge", 0.1169, 0.8591, 0.0356], ["Si", 0.3698, 0.6252, 0.0475], ["Ge", 0.6219, 0.3717, 0.0432], ["Si", 0.8801, 0.1352, 0.0484], ["Ge", 0.618, 0.8681, 0.049], ["Si", 0.8985, 0.6612, 0.0501], ["Si", 0.0087, 0.2339, 0.9977], ["Ge", 0.2458, 0.0294, 0.0047], ["Si", 0.0925, 0.753, 0.9632], ["Ge", 0.2193, 0.5222, 0.003], ["Si", 0.5294, 0.2206, 0.9954], ["Ge", 0.7393, 0.0154, 0.011], ["Si", 0.5221, 0.7166, 0.0059], ["Ge", 0.7572, 0.5307, 0.0161], ["Ta", 0.7756, 0.0258, 0.6204], ["O", 0.4675, 0.3123, 0.8698], ["O", 0.5002, 0.0058, 0.9254], ["O", 0.075, 0.3278, 0.587], ["O", 0.4723, 0.1801, 0.5451], ["O", 0.011, 0.2114, 0.732], ["N", 0.6811, 0.2364, 0.8116], ["O", 0.0492, 0.1935, 0.867], ["N", 0.4842, 0.0845, 0.8472], ["O", 0.7797, 0.3238, 0.7333], ["O", 0.2644, 0.2715, 0.9083], ["O", 0.984, 0.9753, 0.4905], ["Ta", 0.5663, 0.1029, 0.7939], ["O", 0.4315, 0.6799, 0.7128], ["O", 0.5594, 0.2642, 0.6859], ["Ta", 0.9343, 0.3149, 0.8872], ["Ta", 0.1097, 0.102, 0.6987], ["Ta", 0.6211, 0.6518, 0.9242], ["N", 0.425, 0.8831, 0.563], ["Ta", 0.1031, 0.5436, 0.8316], ["N", 0.1605, 0.5151, 0.6485], ["O", 0.2093, 0.7919, 0.9337], ["O", 0.8199, 0.8983, 0.6605], ["O", 0.7724, 0.5826, 0.9118], ["O", 0.2268, 0.6651, 0.5757], ["Ta", 0.5744, 0.5687, 0.6086], ["O", 0.665, 0.4943, 0.8206], ["Ta", 0.4339, 0.1916, 0.7174], ["O", 0.3015, 0.4328, 0.7246], ["O", 0.6393, 0.1255, 0.988], ["O", 0.6647, 0.4742, 0.6503], ["N", 0.7822, 0.1802, 0.647], ["Ta", 0.3574, 0.4303, 0.906], ["Ta", 0.1879, 0.8083, 0.7596], ["O", 0.893, 0.8434, 0.7453], ["N", 0.2548, 0.2004, 0.7017], ["Ta", 0.1186, 0.0775, 0.8232], ["N", 0.5318, 0.4332, 0.495], ["O", 0.7714, 0.609, 0.7315], ["N", 0.6144, 0.7298, 0.6268], ["Ta", 0.0013, 0.5079, 0.6765], ["N", 0.0073, 0.476, 0.888], ["O", 0.3007, 0.7448, 0.4872], ["N", 0.4689, 0.7599, 0.9569], ["Ta", 0.9418, 0.568, 0.9368], ["N", 0.9807, 0.2542, 0.9432], ["N", 0.9563, 0.7503, 0.9336], ["Ta", 0.6316, 0.3529, 0.8524], ["N", 0.8839, 0.0759, 0.5767], ["O", 0.3242, 0.4676, 0.9624], ["N", 0.7257, 0.5666, 0.5574], ["Ta", 0.3659, 0.8637, 0.9247], ["N", 0.1247, 0.1343, 0.9883], ["Ta", 0.8431, 0.2146, 0.7766], ["O", 0.7556, 0.3078, 0.4885], ["O", 0.1345, 0.1248, 0.4551], ["Ta", 0.3105, 0.5699, 0.6887], ["O", 0.2415, 0.0686, 0.8693], ["Ta", 0.5348, 0.0271, 0.5295], ["O", 0.7434, 0.0369, 0.8903], ["Ta", 0.5188, 0.8715, 0.6156], ["O", 0.9063, 0.3099, 0.82], ["O", 0.4215, 0.8952, 0.6667], ["O", 0.5141, 0.5258, 0.9001], ["O", 0.2958, 0.4306, 0.5599], ["Ta", 0.8079, 0.7686, 0.6998], ["O", 0.9229, 0.664, 0.6724], ["Ta", 0.8577, 0.9079, 0.5253], ["O", 0.4734, 0.6231, 0.5572], ["O", 0.1692, 0.6814, 0.8031], ["N", 0.689, 0.8091, 0.9037], ["N", 0.6401, 0.6243, 0.986], ["Ta", 0.8191, 0.9203, 0.7963], ["O", 0.018, 0.9942, 0.9146], ["Ta", 0.1695, 0.3232, 0.7486], ["O", 0.8625, 0.4643, 0.9764], ["O", 0.0411, 0.1272, 0.6462], ["O", 0.4395, 0.8349, 0.8726], ["O", 0.4708, 0.2455, 0.948], ["O", 0.645, 0.8226, 0.7214], ["O", 0.4201, 0.5467, 0.642], ["O", 0.6902, 0.9557, 0.5262], ["O", 0.7569, 0.3308, 0.8921], ["Ta", 0.4083, 0.337, 0.5253], ["O", 0.4652, 0.2498, 0.7717], ["Ta", 0.6885, 0.4053, 0.5363], ["O", 0.1239, 0.6224, 0.4556], ["O", 0.0481, 0.4426, 0.7297], ["Ta", 0.3952, 0.1422, 0.8998], ["N", 0.0972, 0.5987, 0.9722], ["O", 0.9272, 0.53, 0.4887], ["O", 0.1355, 0.9384, 0.7169], ["Ta", 0.1256, 0.1244, 0.9242], ["O", 0.8918, 0.8896, 0.8485], ["N", 0.608, 0.0114, 0.6017], ["Ta", 0.8625, 0.8994, 0.9126], ["O", 0.8167, 0.3253, 0.5699], ["O", 0.5637, 0.3902, 0.5769], ["Ta", 0.7337, 0.3301, 0.6742], ["Ta", 0.4772, 0.8485, 0.7211], ["O", 0.7529, 0.7508, 0.805], ["O", 0.1932, 0.6843, 0.7143], ["Ta", 0.7855, 0.5937, 0.7913], ["Ta", 0.3513, 0.7299, 0.5443], ["O", 0.4418, 0.9631, 0.4826], ["O", 0.645, 0.9418, 0.815], ["N", 0.9013, 0.7945, 0.5666], ["N", 0.6038, 0.119, 0.4694], ["N", 0.4882, 0.0358, 0.7375], ["O", 0.1671, 0.4124, 0.8022], ["N", 0.2858, 0.0306, 0.9442], ["O", 0.2529, 0.5235, 0.8751], ["N", 0.9038, 0.3846, 0.6535], ["O", 0.8194, 0.9493, 0.968], ["N", 0.1904, 0.1769, 0.7844], ["Ta", 0.9288, 0.2399, 0.6037], ["Ta", 0.6043, 0.9467, 0.8785], ["O", 0.1246, 0.9143, 0.8029], ["O", 0.3501, 0.8448, 0.7654], ["O", 0.7442, 0.0661, 0.7625], ["O", 0.9403, 0.0699, 0.799], ["N", 0.8181, 0.7645, 0.4888], ["Ta", 0.8732, 0.6416, 0.5363], ["Ta", 0.1507, 0.487, 0.5862], ["O", 0.0083, 0.5602, 0.5672], ["O", 0.639, 0.6185, 0.4551], ["N", 0.3055, 0.2891, 0.4831], ["N", 0.9451, 0.5666, 0.808]]}, "structure_after_r2scan": {"lattice_angstrom": [[10.99, 0.0, 0.0], [0.0, 10.99, 0.0], [0.0, 0.0, 31.072]], "sites_fractional": [["Si", 0.0323, 0.0238, 0.4418], ["Si", 0.2338, 0.2285, 0.439], ["Si", 0.007, 0.5335, 0.4422], ["Si", 0.2358, 0.7105, 0.4395], ["Si", 0.5096, 0.0229, 0.4364], ["Si", 0.7126, 0.2159, 0.4465], ["Si", 0.5415, 0.5046, 0.4439], ["Si", 0.7406, 0.7212, 0.4407], ["Ge", 0.1118, 0.3733, 0.4025], ["Si", 0.3721, 0.1292, 0.3937], ["Ge", 0.1301, 0.869, 0.4004], ["Si", 0.3854, 0.6093, 0.4005], ["Ge", 0.6274, 0.3605, 0.3968], ["Si", 0.8733, 0.1237, 0.4034], ["Ge", 0.6234, 0.8694, 0.4007], ["Si", 0.8768, 0.6288, 0.3937], ["Si", 0.9925, 0.2481, 0.3554], ["Ge", 0.2502, 0.9967, 0.3523], ["Si", 0.0019, 0.7533, 0.3525], ["Ge", 0.2481, 0.4945, 0.3553], ["Si", 0.4975, 0.2497, 0.3511], ["Ge", 0.7522, 0.9986, 0.3552], ["Si", 0.4976, 0.7454, 0.3549], ["Ge", 0.7514, 0.4962, 0.3525], ["Si", 0.1236, 0.1264, 0.3095], ["Si", 0.3764, 0.3736, 0.3095], ["Si", 0.1236, 0.6264, 0.3095], ["Si", 0.3764, 0.8736, 0.3095], ["Si", 0.6236, 0.1264, 0.3095], ["Si", 0.8764, 0.3736, 0.3095], ["Si", 0.6236, 0.6264, 0.3095], ["Si", 0.8764, 0.8736, 0.3095], ["Si", 0.9986, 0.0014, 0.2662], ["Si", 0.2514, 0.2486, 0.2662], ["Si", 0.9986, 0.5014, 0.2662], ["Si", 0.2514, 0.7486, 0.2662], ["Si", 0.4986, 0.0014, 0.2662], ["Si", 0.7514, 0.2486, 0.2662], ["Si", 0.4986, 0.5014, 0.2662], ["Si", 0.7514, 0.7486, 0.2662], ["Ge", 0.1236, 0.3736, 0.222], ["Si", 0.3764, 0.1264, 0.222], ["Ge", 0.1236, 0.8736, 0.222], ["Si", 0.3764, 0.6264, 0.222], ["Ge", 0.6236, 0.3736, 0.222], ["Si", 0.8764, 0.1264, 0.222], ["Ge", 0.6236, 0.8736, 0.222], ["Si", 0.8764, 0.6264, 0.222], ["Si", 0.9986, 0.2486, 0.1768], ["Ge", 0.2514, 0.0014, 0.1768], ["Si", 0.9986, 0.7486, 0.1768], ["Ge", 0.2514, 0.5014, 0.1768], ["Si", 0.4986, 0.2486, 0.1768], ["Ge", 0.7514, 0.0014, 0.1768], ["Si", 0.4986, 0.7486, 0.1768], ["Ge", 0.7514, 0.5014, 0.1768], ["Si", 0.1236, 0.1264, 0.1326], ["Si", 0.3764, 0.3736, 0.1326], ["Si", 0.1236, 0.6264, 0.1326], ["Si", 0.3764, 0.8736, 0.1326], ["Si", 0.6236, 0.1264, 0.1326], ["Si", 0.8764, 0.3736, 0.1326], ["Si", 0.6236, 0.6264, 0.1326], ["Si", 0.8764, 0.8736, 0.1326], ["Si", 0.0025, 0.9966, 0.0863], ["Si", 0.2493, 0.2552, 0.0886], ["Si", 0.9918, 0.509, 0.0898], ["Si", 0.2457, 0.7546, 0.0877], ["Si", 0.4976, 0.0025, 0.0906], ["Si", 0.7472, 0.2555, 0.0903], ["Si", 0.496, 0.4983, 0.0885], ["Si", 0.7527, 0.7496, 0.0923], ["Ge", 0.1113, 0.3777, 0.0447], ["Si", 0.3904, 0.1405, 0.0469], ["Ge", 0.1169, 0.8605, 0.0341], ["Si", 0.3712, 0.629, 0.0466], ["Ge", 0.6246, 0.3767, 0.0422], ["Si", 0.8817, 0.1397, 0.049], ["Ge", 0.6222, 0.8706, 0.0488], ["Si", 0.9, 0.6642, 0.048], ["Si", 0.0096, 0.2369, 0.9981], ["Ge", 0.2472, 0.0326, 0.0058], ["Si", 0.0986, 0.7566, 0.961], ["Ge", 0.2192, 0.5267, 0.0027], ["Si", 0.5355, 0.221, 0.9978], ["Ge", 0.7451, 0.0181, 0.0116], ["Si", 0.5209, 0.727, 0.0051], ["Ge", 0.7549, 0.5382, 0.0148], ["Ta", 0.7905, 0.0151, 0.619], ["O", 0.4602, 0.3363, 0.8716], ["O", 0.5037, 0.0224, 0.9228], ["O", 0.0802, 0.325, 0.5833], ["O", 0.4764, 0.1738, 0.544], ["O", 0.0236, 0.1991, 0.7297], ["N", 0.6984, 0.2332, 0.801], ["O", 0.0621, 0.2023, 0.8672], ["N", 0.5261, 0.1337, 0.8492], ["O", 0.7976, 0.3141, 0.728], ["O", 0.2657, 0.2787, 0.9103], ["O", 0.9891, 0.9696, 0.4882], ["Ta", 0.5863, 0.0995, 0.7913], ["O", 0.4396, 0.6778, 0.7063], ["O", 0.5714, 0.2527, 0.6818], ["Ta", 0.9372, 0.3125, 0.8867], ["Ta", 0.121, 0.0964, 0.6948], ["Ta", 0.6223, 0.6668, 0.9234], ["N", 0.4326, 0.879, 0.5599], ["Ta", 0.0937, 0.546, 0.8286], ["N", 0.1674, 0.5077, 0.6465], ["O", 0.2143, 0.7995, 0.9311], ["O", 0.8333, 0.8879, 0.6612], ["O", 0.7683, 0.5937, 0.9089], ["O", 0.2342, 0.6616, 0.5754], ["Ta", 0.5792, 0.5609, 0.6058], ["O", 0.658, 0.4758, 0.8202], ["Ta", 0.4457, 0.184, 0.715], ["O", 0.3138, 0.429, 0.7232], ["O", 0.6426, 0.1245, 0.9872], ["O", 0.6717, 0.4666, 0.6472], ["N", 0.7937, 0.1714, 0.6444], ["Ta", 0.354, 0.4552, 0.904], ["Ta", 0.1923, 0.8074, 0.7569], ["O", 0.9059, 0.8305, 0.7472], ["N", 0.2654, 0.196, 0.7005], ["Ta", 0.133, 0.0815, 0.8245], ["N", 0.534, 0.4293, 0.4928], ["O", 0.7646, 0.6036, 0.731], ["N", 0.6151, 0.7238, 0.623], ["Ta", 0.0071, 0.4993, 0.6737], ["N", 0.9981, 0.4774, 0.8853], ["O", 0.3026, 0.7419, 0.4859], ["N", 0.4704, 0.7823, 0.9571], ["Ta", 0.9416, 0.5737, 0.9352], ["N", 0.9826, 0.2616, 0.9431], ["N", 0.962, 0.7568, 0.9316], ["Ta", 0.6298, 0.3243, 0.8474], ["N", 0.8936, 0.0686, 0.5749], ["O", 0.3232, 0.4723, 0.9614], ["N", 0.7284, 0.561, 0.555], ["Ta", 0.3697, 0.8784, 0.9224], ["N", 0.1256, 0.1383, 0.9879], ["Ta", 0.8634, 0.2044, 0.773], ["O", 0.758, 0.3052, 0.4854], ["O", 0.1375, 0.1221, 0.4541], ["Ta", 0.3161, 0.5628, 0.6857], ["O", 0.2642, 0.079, 0.8675], ["Ta", 0.5403, 0.025, 0.5246], ["O", 0.7642, 0.0446, 0.8878], ["Ta", 0.5273, 0.87, 0.6119], ["O", 0.9181, 0.3002, 0.8166], ["O", 0.4321, 0.9014, 0.6635], ["O", 0.4932, 0.5624, 0.9004], ["O", 0.2998, 0.4274, 0.5571], ["Ta", 0.8166, 0.7615, 0.7014], ["O", 0.9287, 0.6544, 0.6738], ["Ta", 0.8618, 0.9015, 0.5218], ["O", 0.4772, 0.6141, 0.5543], ["O", 0.1544, 0.6872, 0.8006], ["N", 0.6985, 0.8252, 0.907], ["N", 0.6365, 0.6324, 0.9843], ["Ta", 0.8268, 0.9094, 0.7971], ["O", 0.0328, 0.0028, 0.9102], ["Ta", 0.1799, 0.3219, 0.7469], ["O", 0.8563, 0.473, 0.9731], ["O", 0.0539, 0.1245, 0.6426], ["O", 0.4533, 0.8552, 0.8706], ["O", 0.4788, 0.2508, 0.9497], ["O", 0.6532, 0.8188, 0.7195], ["O", 0.4255, 0.5372, 0.6389], ["O", 0.6964, 0.9532, 0.5207], ["O", 0.7564, 0.3172, 0.8864], ["Ta", 0.4126, 0.3312, 0.5233], ["O", 0.477, 0.2473, 0.7678], ["Ta", 0.6909, 0.4007, 0.5327], ["O", 0.1245, 0.6208, 0.4544], ["O", 0.0516, 0.43, 0.7261], ["Ta", 0.4088, 0.1657, 0.9002], ["N", 0.1004, 0.6011, 0.9687], ["O", 0.9302, 0.525, 0.4873], ["O", 0.1417, 0.9318, 0.7136], ["Ta", 0.1411, 0.1372, 0.925], ["O", 0.9021, 0.8795, 0.848], ["N", 0.6246, 0.004, 0.5979], ["Ta", 0.8793, 0.9134, 0.9132], ["O", 0.8207, 0.3169, 0.5664], ["O", 0.5688, 0.3823, 0.574], ["Ta", 0.7411, 0.3211, 0.6712], ["Ta", 0.4846, 0.8435, 0.7169], ["O", 0.7487, 0.745, 0.8044], ["O", 0.2034, 0.6786, 0.7125], ["Ta", 0.7737, 0.5845, 0.7908], ["Ta", 0.3569, 0.7244, 0.5424], ["O", 0.4421, 0.9603, 0.4795], ["O", 0.6521, 0.9433, 0.8168], ["N", 0.9015, 0.7896, 0.5646], ["N", 0.6035, 0.117, 0.4661], ["N", 0.501, 0.0292, 0.7365], ["O", 0.1683, 0.4237, 0.7979], ["N", 0.2903, 0.0389, 0.9446], ["O", 0.2391, 0.5358, 0.8729], ["N", 0.9108, 0.3785, 0.6485], ["O", 0.8365, 0.9641, 0.9679], ["N", 0.1989, 0.1876, 0.7862], ["Ta", 0.9351, 0.2365, 0.5998], ["Ta", 0.6177, 0.9574, 0.8804], ["O", 0.1543, 0.9245, 0.8009], ["O", 0.3571, 0.8345, 0.7607], ["O", 0.7605, 0.0518, 0.7608], ["O", 0.9545, 0.0617, 0.7994], ["N", 0.8217, 0.7581, 0.4865], ["Ta", 0.8765, 0.6373, 0.5345], ["Ta", 0.157, 0.4853, 0.5837], ["O", 0.0136, 0.5588, 0.5661], ["O", 0.6407, 0.6147, 0.4534], ["N", 0.3109, 0.285, 0.481], ["N", 0.9358, 0.5586, 0.8039]]}, "definitions": "The barrier for holes is the channel's valence edge less the insulator's, and that for electrons is the insulator's conduction edge less the channel's. By our own rule, the glass's valence edge passes over one filled level for every 20 anions, which in oxides usually puts it 0.2 to 0.7 eV under the highest, and with nitrogen can put it further. Its conduction edge passes over up to as many empty levels that are spread over fewer than ten atoms.", "run_times": ["r²SCAN and HSE06 on the channel's crystal in our DFT code (8 atoms): 120 s on 16 vCPUs (Intel Xeon).", "melt, quench and vibrations of the glass with PET-MAD, 6 runs (98 atoms): 1,614 to 2,679 s each on 4 vCPUs (AMD EPYC).", "r²SCAN relaxation of the glass in our DFT code, 6 runs (98 atoms): 198 to 735 s each on 16 vCPUs (AMD EPYC, Intel Xeon).", "levels of the glass in our DFT code, once with HSE06 and twice with dielectric-dependent PBE0, 6 runs (98 atoms): 195 to 745 s each on 16 vCPUs (AMD EPYC, Intel Xeon).", "melt and quench of the insulator on the channel with PET-MAD, 10 runs (216 atoms): 876 to 1,719 s each on 16 vCPUs (AMD EPYC).", "r²SCAN relaxation of the stack in our DFT code, 10 runs (216 atoms): 180 to 550 s each on 16 vCPUs (AMD EPYC, Intel Xeon)."]}